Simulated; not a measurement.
{"formula": "Sr2LaBiO6", "space_group": "P2_1/c", "property": "Seebeck coefficient against doping and temperature", "of": {"carriers": "electrons"}, "method": {"name": "Boltzmann equation at a constant relaxation time, on r²SCAN's bands with spin–orbit coupling", "program": "The DFT code and BoltzTraP2 26.3.1", "known_error": "In our only tests with gaps over 1 eV in r²SCAN, on three oxides and TiCoSb, whose gaps reach 2.2 eV, it fell short of all 14 measured coefficients, typically by a third."}, "notes": ["BoltzTraP2 interpolated the bands from 162 k-points that symmetry leaves distinct, and misses further points near the edges by about 2 meV.", "Each mass is that of one parabolic band with as many electrons and the same conductivity or Seebeck coefficient.", "The values without an axis are for grains of all orientations side by side. In so low a symmetry the axes are the conductivity's principal ones, which are found anew at each doping and temperature.", "While one sign of carrier conducts, the coefficient depends on how the relaxation time changes with energy, and not on its length. The second set of values has scattering in proportion to the density of states, which in doped crystals missed measurements by more, nearly always falling short, and sometimes had the wrong sign.", "Doping only moves the Fermi level in the static crystal's bands, which is crude at 10²¹ per cm³. Phonon drag and polarons are left out, and whether the crystal can be so doped or so heated isn't calculated.", "The remaining notes are on the crystal's structure and ground state.", "The gap in r²SCAN is typically 20 to 30% too narrow, by our tests."], "caution": "The crystal's structure or ground state is in some doubt; see the notes after the results.", "structure": {"cell": {"a": 5.986, "b": 6.184, "c": 10.441, "beta": 124.68}, "sites": [["Sr", "4e", 0.2628, 0.0493, 0.7484], ["La", "2a", 0, 0, 0], ["Bi", "2d", 0.5, 0, 0.5], ["O", "4e", 0.1603, 0.0468, 0.2675], ["O", "4e", 0.2681, 0.6883, 0.0521], ["O", "4e", 0.3797, 0.2186, 0.0624]], "relaxed_in": "r²SCAN", "starting_structure": "a calculated one from the Materials Project"}, "values": {"net_doping_per_cm3": [1e+18, 1e+19, 1e+20, 1e+21], "seebeck_coefficient_microvolt_per_K": {"300 K": [-439, -248, -110, -47], "600 K": [-571, -376, -206, -88], "900 K": [-655, -458, -271, -118]}, "seebeck_coefficient_with_scattering_by_density_of_states_microvolt_per_K": {"300 K": [-378, -188, -34, -7], "600 K": [-471, -276, -99, -20], "900 K": [-540, -343, -158, -36]}, "seebeck_coefficient_by_axis_microvolt_per_K": {"best conducting": {"300 K": [-440, -248, -106, -46], "600 K": [-567, -372, -200, -85], "900 K": [-648, -451, -264, -112]}, "second": {"300 K": [-439, -247, -110, -47], "600 K": [-572, -378, -208, -89], "900 K": [-657, -460, -273, -121]}, "third": {"300 K": [-440, -248, -113, -47], "600 K": [-576, -381, -211, -90], "900 K": [-660, -463, -276, -122]}}, "conductivity_over_relaxation_time_1e18_per_ohm_m_s": {"300 K": [0.043, 0.43, 3.9, 30], "600 K": [0.038, 0.38, 3.6, 27], "900 K": [0.033, 0.33, 3.1, 25]}, "conductivity_over_relaxation_time_by_axis_1e18_per_ohm_m_s": {"best conducting": {"300 K": [0.05, 0.49, 4.5, 31], "600 K": [0.043, 0.43, 4.0, 29], "900 K": [0.036, 0.36, 3.4, 26]}, "second": {"300 K": [0.042, 0.42, 3.8, 30], "600 K": [0.038, 0.37, 3.5, 27], "900 K": [0.032, 0.32, 3.1, 25]}, "third": {"300 K": [0.037, 0.37, 3.4, 28], "600 K": [0.034, 0.34, 3.2, 26], "900 K": [0.03, 0.3, 2.9, 23]}}, "fermi_level_above_the_conduction_band_bottom_eV": {"300 K": [-0.06, 0.0, 0.11, 0.3], "600 K": [-0.2, -0.07, 0.07, 0.28], "900 K": [-0.37, -0.19, 0.0, 0.25]}, "conductivity_mass_in_electron_masses": {"300 K": [0.65, 0.66, 0.72, 0.95], "600 K": [0.74, 0.74, 0.79, 1.0], "900 K": [0.86, 0.87, 0.9, 1.1]}, "seebeck_mass_in_electron_masses": {"300 K": [0.66, 0.67, 0.87, 1.6], "600 K": [0.92, 0.93, 1.1, 1.5], "900 K": [1.2, 1.2, 1.2, 1.5]}, "highest_power_factor_over_relaxation_time_1e10_W_per_m_K2_s": {"300 K": 7.5, "600 K": 23, "900 K": 36}, "doping_at_that_power_factor_per_cm3": {"300 K": 4e+20, "600 K": 6e+20, "900 K": 7e+20}, "seebeck_coefficient_at_that_power_factor_microvolt_per_K": {"300 K": -71, "600 K": -113, "900 K": -144}, "with_a_coefficient_of_at_least_100_microvolt_per_K": {"highest_power_factor_over_relaxation_time_1e10_W_per_m_K2_s": {"300 K": 5.5}, "doping_at_that_power_factor_per_cm3": {"300 K": 1e+20}, "seebeck_coefficient_at_that_power_factor_microvolt_per_K": {"300 K": -101}}, "gap_of_these_bands_eV": 2.52}, "ground_state": {"method": "r²SCAN", "program": "dft", "energy_above_hull_meV_per_atom": 0, "magnetic_order": "none"}, "notes_on_the_results": {"notes": ["The bands have a gap of 2.52 eV, against a gap of 2.50 eV without spin–orbit coupling. r²SCAN puts empty f bands too low and filled ones too high, so these results would be unreliable if the narrow f bands of La lay near a band edge, which this calculation doesn't tell.", "Within 0.3 eV of their bottom, the conduction bands have minima at Γ (one valley) and at the zone-boundary point k = (0.5, 0.5, −0.5) (one valley, shared by 2 bands, 0.14 eV higher). Here k is in the reciprocal axes of the conventional cell. Valleys with a barrier of under 15 meV between them count as one.", "The highest power factor is sought among the dopings of 10¹⁷ to 10²¹ per cm³ that give the coefficient the carriers' own sign, and leave the Fermi level within 0.5 eV of the gap. At 300 K its coefficient is under 100 μV/K in size, so the carriers' own conduction of heat would leave a poor thermoelectric.", "The remaining notes are on the crystal's structure and ground state.", "Learned potentials relaxed some other structures of this formula and put them higher, and DFT didn't calculate them, so one may still be lower."]}, "run_times": {"this_property": ["r²SCAN+SOC single point with band energies, 3 runs (20 atoms, 36 k-points): from 17 s (bands at 5 k-points) to 61 s (bands at 155 k-points) on 16 vCPUs (AMD EPYC), summing to 1.8 min.", "BoltzTraP2, band interpolation and Boltzmann transport (20 atoms, 21 bands, 162 irreducible k-points): 7 s on 4 vCPUs (AMD EPYC).", "BoltzTraP2, band interpolation and search for valleys (20 atoms, 21 bands, 162 irreducible k-points): 3 s on 4 vCPUs (AMD EPYC).", "Together these used 30 vCPU-minutes."]}}